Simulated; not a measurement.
{"formula": "MgCdS2", "space_group": "P-4m2", "property": "surface energy and band edges", "of": {"face": "(1 0 0)", "terminations": ["MgCdS2, with MgCdS2 at 2.04 Å beneath it as cut", "MgCdS2, with MgCdS2 at 2.04 Å beneath it as cut"]}, "method": {"name": "r²SCAN on a slab, with HSE06 for the band edges that are marked so", "program": "dft", "known_error": "In our tests on ten faces, ionisation energies were on average 0.4 eV off in HSE06 and 0.8 in r²SCAN, and up to 1.1 and 1.7 too low (MgO), and seven faces' affinities 0.3 and 0.4 eV off on average, and up to 0.9 and 1.2; the surface energy is untested."}, "notes": ["The band edges are the crystal's own, and leave out the face's states in the gap, which either side may hold.", "The slab's two sides end in the same planes, but their atoms may lie differently, so its energy and stress are their means, and any pair of numbers has one for each.", "The slab is bare and stoichiometric. A learned potential (PET-OMat) chose its cut and starting positions, from which r²SCAN relaxed it, with its middle held. A reconstruction may have been missed.", "The remaining notes are on the crystal's structure and ground state.", "The gap in r²SCAN is typically 20 to 30% too narrow, by our tests."], "structure": {"cell": {"a": 4.084, "c": 11.513}, "sites": [["Mg", "2g", 0, 0.5, 0.1194], ["Cd", "2g", 0, 0.5, 0.6309], ["S", "1a", 0, 0, 0], ["S", "1d", 0, 0, 0.5], ["S", "2f", 0.5, 0.5, 0.2376]], "relaxed_in": "r²SCAN", "starting_structure": "a calculated one from the Alexandria database", "slab": {"atoms": 40, "thickness_A": 20.4, "surface_cell": {"a": 4.08, "b": 11.51, "gamma": 90.0}}}, "values": {"mean_surface_energy_J_per_m2": 0.56, "ionisation_energy_eV": [6.43, 6.46], "electron_affinity_eV": [3.96, 3.98], "ionisation_energy_hse06_eV": [6.82, 6.84], "electron_affinity_hse06_eV": [3.81, 3.84], "filled_surface_states_above_valence_top_eV": 0.12, "mean_tensile_surface_stress_averaged_over_directions_N_per_m": 0.0, "outer_atoms_move_out_from_slab_middle_A": [{"Mg": -0.39, "Cd": -0.42, "S": {"least": 0.03, "greatest": 0.2}}, {"Mg": -0.37, "Cd": -0.45, "S": 0.11}]}, "ground_state": {"method": "r²SCAN", "program": "dft", "energy_above_hull_meV_per_atom": 19, "magnetic_order": "none"}, "notes_on_the_results": {"notes": ["The cut breaks 4.3 Cd–S (2.54 Å) and 4.3 Mg–S (2.45 to 2.46 Å) bonds per nm², for the two new faces together."]}, "run_times": {"this_property": ["The learned potential PET-OMat, first guess at the structure, which DFT may not use (8 atoms): 9 s on 4 vCPUs (AMD EPYC).", "The learned potential PET-OMat, screening and relaxations of candidate slabs, 3 runs (at most 128 atoms): from 20 s (1 face) to 5.3 min (14 faces) on 16 vCPUs (AMD EPYC), summing to 6.0 min.", "r²SCAN single point, 4 runs (cell with vacuum): from 16 s (40 atoms, 10 k-points) to 63 s (72 atoms, 8 k-points) on 16 vCPUs (AMD EPYC), summing to 2.1 min.", "r²SCAN single point, 10 runs: from 12 s (8 atoms, 60 k-points) to 83 s (32 atoms, 16 k-points, cell with vacuum) on 4 vCPUs (Intel Xeon), summing to 6.5 min.", "r²SCAN relaxation in a fixed cell, 5 runs (cell with vacuum): from 20 s (32 atoms, 9 k-points, 5 steps) to 40 s (48 atoms, 3 k-points, 5 steps) on 16 vCPUs, summing to 2.4 min.", "r²SCAN relaxation in a fixed cell (16 atoms, 9 k-points, cell with vacuum, 4 steps): 25 s on 4 vCPUs (Intel Xeon).", "r²SCAN single point with band energies, 3 runs (cell with vacuum): from 46 s (32 atoms, 16 k-points, bands at 24 k-points) to 2.7 min (72 atoms, 8 k-points, bands at 18 k-points) on 16 vCPUs (Intel Xeon), summing to 4.5 min.", "r²SCAN single point with band energies, 2 runs (8 atoms, bands at 1 k-point): 8 s (36 k-points) and 12 s (50 k-points) on 4 vCPUs (Intel Xeon).", "HSE06 single point, 4 runs: from 11 s (8 atoms, 50 k-points) to 2.4 min (48 atoms, 3 k-points, cell with vacuum) on 16 vCPUs, summing to 3.8 min.", "Together these used 5.5 vCPU-hours.", "These runs were for 3 cuts of its faces together."]}}